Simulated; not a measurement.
{"material": "amorphous SiO₂/largely crystalline HfO₂ with an oxide layer of 75% Eu and 25% La", "family": "dipole layers between amorphous silica and largely crystalline hafnia", "design": {"dopant": "Eu", "codopant": "La", "share": 25}, "added_cations_1e14_per_cm2": {"Eu": 5.44, "La": 1.81}, "method": "Learned potentials made this structure. NEP89 quenched the two films, and PET-MAD relaxed them, and then, with every mass set to 25 u, melted the middle of the stack at 5000 K, held it at 3200 K for 4.5 ps, cooled it to 1400 K in 9 ps and then to 100 K, and relaxed it. r²SCAN in VASP at 420 eV (PAW, Γ point, dipole correction) then relaxed it for up to 12 steps, towards 0.12 eV/Å. Atoms tagged 0 stayed where the potentials put them, and those tagged 2 moved as one body. A threshold shift is the vacuum step of a blank, which is the same stack with a layer of HfO₂, less this stack's. The learned potential is poor for open 4f shells, so it melted Y in place of Eu, and only the DFT relaxation tells the two apart. There Eu is trivalent, with its 4f electrons held in the core, so their levels are left out of the gap. Our DFT code has no PAW file of Eu, Gd or Yb with 4f in the core, so VASP calculated these cells. The undoped ones are our DFT code's.", "check_against_measurements": "This method missed its check: for six elements, differences between mean shifts were 0.32 V off, where 0.25 was allowed and predicting no change gives 0.44. That supports a large change's direction, and not its size. The other quantities are unchecked. No measured shift was compared for Eu.", "limits": "There is no silicon channel, gate metal or fixed charge, and the layer was put at the interface by hand. The potentials have no explicit long-range electrostatics. PET-MAD's energies favour large dipoles more than r²SCAN's do, so it probably exaggerates differences between layers. The slab's free faces can set its gap. The melt's height is fixed by an assumed volume for each oxide, which the added thickness mostly repeats.", "note": "This is one small glass. Its step scatters from glass to glass by 0.6 to 1.2 V, depending on the layer, so only the mean of many is a prediction. A state's shares are of its weight inside VASP's PAW spheres, and another division would give other shares.", "zero_of_the_shifts": "The blank only adds HfO₂ to HfO₂, which should shift nothing, yet its vacuum step lies 0.26 ± 0.05 V from that of the stack with no layer, for an unknown cause. So the zero of these shifts is unsure by about that much, and those from the blank were mostly more negative than the measured ones.", "threshold_shift_of_all_cells_V": {"mean": -0.453, "standard_error": 0.068, "cells": 128, "mean_from_the_stack_with_no_layer": -0.188}, "r2SCAN": {"vacuum_step_hafnia_less_silica_eV": -0.385, "slab_gap_eV": 3.701, "highest_filled_state_shares": {"O": 0.94, "Si": 0.0, "Hf": 0.06, "Eu": 0.0, "La": 0.0}, "lowest_empty_state_shares": {"O": 0.22, "Si": 0.01, "Hf": 0.22, "Eu": 0.43, "La": 0.12}, "threshold_shift_V": -1.043, "largest_force_left_eV_per_angstrom": 0.061, "dopants": {"Eu": {"effective_coordination_number": 4.97, "oxygen_bond_angstrom": 2.263, "share_of_its_oxygens_on_Si": 0.58, "share_of_its_oxygens_on_Hf": 0.46}, "La": {"effective_coordination_number": 6.12, "oxygen_bond_angstrom": 2.443, "share_of_its_oxygens_on_Si": 0.33, "share_of_its_oxygens_on_Hf": 0.67}}, "Si_O_Si_bridges": 40, "oxygens_on_one_Si": 16, "O_O_bonds": 0}, "structure_from_the_learned_potentials": {"cell_angstrom": [10.5, 10.5, 29.0], "elements": "O Si Si Si O O O Si O O O Si Si O Si O Si Si Si O Si O O Si O O O Si Si O O O O O Si O O Si O O Si O O O O Si O O Si O O O O Si O Si O O O Si Si O O Si O O O O O O O O O O O O O O O Hf O O O Hf O O O Hf O O Hf O Hf O O O O Hf O O O Hf O O Hf O O Hf Hf Hf O O O Hf O Hf O O O O O Hf Hf Hf Hf O O O Hf Hf O O Hf O O O Hf Hf Hf O Hf O O O O O O O Eu O O O La Eu Eu Eu O O O Eu O Eu O La", "tags": "00111100000110111001000110100110001110100111110011010100111110001101111012212111111212121221211121122221122121122121221212122111122212221121222111111111111111111111", "positions_angstrom": [[3.377, 3.662, 5.743], [4.443, 4.417, 6.727], [7.246, 6.699, 8.831], [6.86, 9.806, 14.351], [8.365, 9.394, 13.793], [4.077, 7.459, 13.797], [4.053, 10.207, 8.192], [3.452, 9.07, 7.189], [10.32, 10.194, 5.557], [0.429, 7.787, 6.84], [9.6, 4.135, 7.055], [4.608, 0.368, 12.477], [4.99, 0.198, 9.435], [0.727, 4.237, 5.1], [0.268, 0.983, 15.697], [4.966, 1.815, 9.365], [0.643, 7.785, 11.386], [1.226, 7.245, 8.189], [0.24, 4.218, 8.173], [3.018, 5.208, 12.862], [5.361, 7.169, 6.672], [0.87, 9.965, 8.012], [9.397, 2.346, 5.066], [9.003, 9.854, 12.311], [0.812, 1.223, 9.837], [4.699, 8.564, 6.285], [8.618, 6.642, 14.416], [9.644, 3.925, 5.468], [10.428, 0.563, 8.687], [5.046, 1.901, 12.638], [9.079, 10.44, 9.28], [4.219, 6.012, 6.604], [7.773, 5.666, 7.699], [6.551, 6.678, 5.68], [1.097, 2.698, 10.408], [5.053, 4.101, 10.645], [10.491, 3.67, 9.653], [0.819, 9.331, 6.512], [6.945, 0.469, 15.446], [2.749, 7.837, 8.027], [1.814, 3.294, 5.946], [8.222, 7.971, 9.045], [0.701, 2.839, 11.936], [5.833, 9.954, 13.146], [6.187, 5.188, 12.714], [3.455, 6.702, 12.495], [6.019, 4.172, 6.335], [0.948, 5.666, 8.285], [7.885, 9.44, 9.673], [6.485, 10.09, 9.206], [9.992, 1.498, 7.434], [10.49, 9.182, 11.993], [1.41, 1.772, 5.536], [4.184, 3.194, 9.64], [2.364, 9.515, 6.061], [7.235, 5.285, 6.19], [4.545, 6.653, 11.274], [2.672, 3.04, 10.229], [0.76, 7.702, 9.765], [10.096, 6.306, 13.77], [5.68, 5.474, 11.191], [4.112, 3.984, 8.252], [5.928, 7.349, 8.199], [10.37, 1.303, 5.852], [6.904, 5.965, 10.234], [9.295, 1.023, 16.459], [1.483, 3.366, 7.544], [7.937, 9.21, 11.272], [4.49, 10.319, 10.924], [10.264, 6.631, 12.137], [2.164, 7.718, 12.089], [8.346, 4.826, 5.073], [7.617, 3.132, 14.545], [3.506, 5.337, 22.116], [0.005, 0.086, 22.113], [8.532, 1.351, 20.281], [7.005, 7.865, 21.926], [5.294, 1.537, 20.33], [10.291, 4.11, 18.115], [3.633, 2.729, 19.753], [3.595, 3.631, 17.69], [1.846, 9.164, 19.687], [1.876, 3.902, 19.756], [0.006, 3.863, 23.502], [5.414, 8.988, 18.851], [8.754, 2.57, 23.874], [8.671, 3.924, 20.113], [1.756, 1.2, 22.396], [5.424, 6.788, 20.359], [5.255, 7.822, 23.882], [3.506, 3.862, 23.499], [3.471, 1.152, 18.464], [5.257, 1.199, 22.396], [3.215, 0.034, 13.211], [3.875, 6.37, 17.993], [6.437, 8.605, 15.403], [3.504, 2.611, 21.913], [7.536, 2.279, 16.323], [7.769, 9.04, 17.69], [1.759, 5.01, 23.933], [3.506, 0.084, 22.11], [8.756, 6.455, 22.413], [1.755, 2.569, 23.867], [6.964, 6.336, 18.201], [1.607, 0.334, 18.665], [8.756, 10.266, 23.93], [0.006, 5.339, 22.121], [5.313, 5.041, 17.723], [0.005, 9.119, 23.509], [8.824, 0.093, 18.679], [7.418, 3.727, 17.802], [5.256, 2.568, 23.868], [10.498, 2.615, 21.915], [0.061, 2.99, 19.873], [5.256, 5.009, 23.932], [8.706, 5.268, 18.626], [10.497, 7.866, 21.927], [8.753, 7.823, 23.888], [10.103, 6.805, 17.993], [7.004, 2.613, 21.914], [5.543, 2.459, 16.177], [8.755, 1.202, 22.399], [6.941, 2.62, 19.784], [5.258, 6.451, 22.41], [7.007, 3.862, 23.501], [10.492, 9.456, 18.069], [8.752, 9.131, 20.046], [3.299, 2.917, 14.868], [7.014, 7.845, 19.677], [3.506, 9.118, 23.505], [7.008, 5.338, 22.118], [1.757, 10.265, 23.927], [0.037, 7.991, 19.703], [5.255, 10.264, 23.928], [1.753, 7.823, 23.88], [8.758, 5.011, 23.934], [3.649, 1.829, 16.495], [5.944, 9.918, 17.161], [7.006, 9.117, 23.508], [5.574, 5.213, 15.712], [1.756, 6.452, 22.41], [7.007, 0.084, 22.113], [3.503, 7.862, 21.925], [8.763, 6.615, 20.21], [0.234, 2.12, 14.559], [1.779, 1.471, 20.326], [5.353, 3.95, 19.523], [10.416, 1.415, 18.704], [5.357, 3.435, 14.087], [4.194, 10.344, 16.255], [1.578, 1.236, 16.667], [0.54, 9.962, 15.151], [9.466, 8.345, 16.085], [2.34, 8.955, 14.202], [9.243, 2.835, 13.128], [1.789, 3.642, 13.599], [6.989, 1.059, 18.109], [0.665, 7.222, 14.634], [10.388, 4.724, 13.904], [3.621, 7.816, 19.697], [1.596, 6.638, 20.062], [6.298, 6.659, 14.381], [8.984, 0.93, 12.296], [1.751, 5.3, 17.934]]}, "structure_after_r2SCAN": {"cell_angstrom": [10.5, 10.5, 29.0], "elements": "O Si Si Si O O O Si O O O Si Si O Si O Si Si Si O Si O O Si O O O Si Si O O O O O Si O O Si O O Si O O O O Si O O Si O O O O Si O Si O O O Si Si O O Si O O O O O O O O O O O O O O O Hf O O O Hf O O O Hf O O Hf O Hf O O O O Hf O O O Hf O O Hf O O Hf Hf Hf O O O Hf O Hf O O O O O Hf Hf Hf Hf O O O Hf Hf O O Hf O O O Hf Hf Hf O Hf O O O O O O O Eu O O O La Eu Eu Eu O O O Eu O Eu O La", "tags": "00111100000110111001000110100110001110100111110011010100111110001101111012212111111212121221211121122221122121122121221212122111122212221121222111111111111111111111", "positions_angstrom": [[3.377, 3.662, 5.743], [4.443, 4.417, 6.727], [7.264, 6.714, 8.818], [6.933, 9.874, 14.354], [8.41, 9.412, 13.767], [4.164, 7.501, 13.733], [4.053, 10.207, 8.192], [3.452, 9.07, 7.189], [10.32, 10.194, 5.557], [0.429, 7.787, 6.84], [9.6, 4.135, 7.055], [4.677, 0.385, 12.439], [5.021, 0.198, 9.408], [0.727, 4.237, 5.1], [0.339, 1.046, 15.716], [5.0, 1.815, 9.338], [0.693, 7.822, 11.368], [1.226, 7.245, 8.189], [0.24, 4.218, 8.173], [3.098, 5.258, 12.81], [5.361, 7.169, 6.672], [0.87, 9.965, 8.012], [9.397, 2.346, 5.066], [9.026, 9.863, 12.276], [0.848, 1.222, 9.806], [4.699, 8.564, 6.285], [8.724, 6.697, 14.412], [9.644, 3.925, 5.468], [10.428, 0.563, 8.687], [5.132, 1.914, 12.561], [9.086, 10.458, 9.292], [4.219, 6.012, 6.604], [7.773, 5.666, 7.699], [6.551, 6.678, 5.68], [1.146, 2.685, 10.391], [5.114, 4.11, 10.617], [10.52, 3.659, 9.655], [0.819, 9.331, 6.512], [7.065, 0.563, 15.411], [2.749, 7.837, 8.027], [1.814, 3.294, 5.946], [8.241, 7.99, 8.991], [0.766, 2.795, 11.921], [5.877, 9.984, 13.166], [6.265, 5.21, 12.676], [3.515, 6.756, 12.435], [6.019, 4.172, 6.335], [0.948, 5.666, 8.285], [7.898, 9.444, 9.65], [6.51, 10.093, 9.15], [9.992, 1.498, 7.434], [10.512, 9.213, 11.945], [1.41, 1.772, 5.536], [4.228, 3.194, 9.636], [2.364, 9.515, 6.061], [7.235, 5.285, 6.19], [4.61, 6.678, 11.215], [2.721, 3.032, 10.229], [0.762, 7.719, 9.746], [10.193, 6.357, 13.764], [5.732, 5.488, 11.166], [4.112, 3.984, 8.252], [5.928, 7.349, 8.199], [10.37, 1.303, 5.852], [6.968, 5.968, 10.217], [9.386, 1.101, 16.51], [1.483, 3.366, 7.544], [7.951, 9.197, 11.245], [4.564, 10.303, 10.902], [10.326, 6.665, 12.127], [2.226, 7.756, 12.029], [8.346, 4.826, 5.073], [7.71, 3.212, 14.606], [3.642, 5.427, 22.116], [0.141, 0.176, 22.113], [8.658, 1.43, 20.28], [7.141, 7.955, 21.925], [5.428, 1.616, 20.337], [10.422, 4.18, 18.16], [3.761, 2.792, 19.772], [3.71, 3.697, 17.715], [1.903, 9.274, 19.742], [2.008, 3.962, 19.807], [0.142, 3.953, 23.501], [5.618, 9.08, 18.859], [8.89, 2.66, 23.873], [8.792, 3.999, 20.128], [1.891, 1.29, 22.395], [5.569, 6.869, 20.363], [5.39, 7.912, 23.881], [3.642, 3.952, 23.498], [3.574, 1.211, 18.493], [5.393, 1.289, 22.395], [3.259, 0.097, 13.149], [4.018, 6.456, 17.973], [6.511, 8.695, 15.431], [3.64, 2.701, 21.912], [7.642, 2.351, 16.365], [7.916, 9.138, 17.652], [1.895, 5.1, 23.932], [3.641, 0.174, 22.11], [8.891, 6.545, 22.412], [1.891, 2.659, 23.866], [7.094, 6.395, 18.218], [1.707, 0.418, 18.686], [8.892, 10.356, 23.929], [0.142, 5.429, 22.12], [5.434, 5.108, 17.75], [0.14, 9.209, 23.508], [8.955, 0.17, 18.68], [7.551, 3.799, 17.817], [5.391, 2.658, 23.867], [10.634, 2.705, 21.914], [0.184, 3.06, 19.892], [5.392, 5.099, 23.931], [8.834, 5.331, 18.65], [10.632, 7.956, 21.926], [8.889, 7.913, 23.887], [10.23, 6.874, 18.004], [7.14, 2.703, 21.913], [5.65, 2.471, 16.242], [8.891, 1.293, 22.398], [7.071, 2.693, 19.806], [5.394, 6.541, 22.409], [7.143, 3.952, 23.5], [10.619, 9.533, 18.067], [8.878, 9.201, 20.03], [3.413, 2.907, 14.892], [7.155, 7.903, 19.694], [3.642, 9.208, 23.504], [7.143, 5.428, 22.117], [1.893, 10.355, 23.926], [0.152, 8.07, 19.712], [5.39, 10.355, 23.927], [1.889, 7.913, 23.879], [8.893, 5.101, 23.933], [3.756, 1.891, 16.545], [6.094, 10.003, 17.164], [7.142, 9.207, 23.507], [5.668, 5.256, 15.748], [1.892, 6.542, 22.409], [7.142, 0.175, 22.113], [3.639, 7.953, 21.924], [8.894, 6.689, 20.215], [0.262, 2.161, 14.557], [1.904, 1.553, 20.336], [5.479, 4.01, 19.524], [10.537, 1.491, 18.723], [5.458, 3.444, 14.085], [4.308, 10.394, 16.285], [1.676, 1.285, 16.664], [0.584, 10.021, 15.17], [9.576, 8.39, 16.105], [2.478, 9.023, 14.297], [9.253, 2.9, 13.063], [1.884, 3.643, 13.584], [7.125, 1.126, 18.116], [0.766, 7.282, 14.603], [10.477, 4.774, 13.891], [3.766, 7.978, 19.679], [1.713, 6.731, 20.072], [6.395, 6.715, 14.379], [8.981, 0.942, 12.247], [1.886, 5.388, 18.038]]}, "run_times": ["melt and quench of 2 cells with the learned potential PET-MAD, 64 runs (164 atoms): 1,841 to 7,386 s each on 4 vCPUs (AMD EPYC, Intel Xeon).", "r²SCAN relaxation in VASP, 128 runs (164 atoms): 1,684 to 7,032 s each on 16 vCPUs (AMD EPYC, Intel Xeon).", "HSE06 single point in VASP, 4 runs (164 atoms): 1,469 to 5,395 s each on 16 vCPUs (AMD EPYC, Intel Xeon)."]}